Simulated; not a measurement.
{"property": "XPS core-level shifts at a defect", "host": "diamond", "formula": "C", "space_group": "Fd-3m", "defect": "S on a site of C next to an interstitial H", "symbol": "S_C–H_i(-1)", "charge": -1, "series": ["Core-level shifts of S in diamond", "Core-level shifts of the host's atoms around a guest on a site of C next to an interstitial H in diamond"], "method": "Every value is calculated by DFT, and not measured, in the plane-wave PAW program VASP 6.6.1. The cell has 216 sites, on a lattice from r²SCAN in our DFT code, with one mean-value k-point, a cutoff of 410 eV and the PAW files C, H and S_GW. The start is the lowest state of this charge in an earlier search of many sites, shapes and spins, in r²SCAN and HSE06. Its relaxation is in the meta-GGA r²SCAN, as a closed shell. That state's bonds, charges and core levels are used to choose at most three atoms, within 5.5 Å of the defect. On that structure, r²SCAN, the screened hybrid HSE06 and the GGA PBEsol give each one's binding energy as the difference of two total energies (ΔSCF), without and with a whole core hole. Its electron leaves the cell, the valence electrons relax, and the atoms and the other core electrons are held. The hole has no spin, and there is no spin–orbit coupling. Such an energy holds a constant of the PAW file, so only its shift is given, from a reference in the same supercell. Our own code aligns each cell with the perfect one by its far atoms' core levels, and takes out the potential of a charged defect's images, as Kumagai and Oba's point charges (Phys. Rev. B 89, 195205) in the crystal's calculated static permittivity. The warm-ups start from neutral atoms' density, which in a charged cell draws a harmless warning from VASP's mixer (BRMIX).", "definitions": "A positive shift is to a higher binding energy. It's that between two peaks of one sample, with one Fermi level, in the limit of few defects. A defect that moves the Fermi level also moves all the peaks together, which isn't counted. A charged defect's own potential is counted, with no screening by free carriers or by a nearby defect of the other sign. The initial-state part is from the Kohn–Sham core level in the ground state, and the screening part is the rest, which is negative where the electrons screen the hole better than at the reference. The final state is the one that an SCF with a closed shell reached, and there are no satellites, widths or intensities. Few atoms lie beside a dilute defect, so a shift doesn't show that its peak could be seen. A small v is a vacancy.", "lab_check": "This method missed its lab check, whose mark was a mean miss of 25%. On 36 shifts of a host's atom with one or two known bonds changed, r²SCAN's mean miss was 0.63 eV, or 56% of the measured shifts' mean size (59% in HSE06 and 52% in PBEsol). Of the 34 that were measured at 0.3 eV or more, it gave 33 the right sign and 1 almost no shift, but it gave the smaller shift of Si–H in silicon the wrong sign. All are lines of O, C, Si, Ge or As, so no metal's line was checked, and none was measured at a lone defect in a bulk crystal. They are of the same bond at a surface, at an interface or in a film, where its strain, screening and charge differ. Our shift was too large in 13 of the 14 where our defect was charged (mostly O–H), and too small in 15 of the 22 where it was neutral. On 6 shifts between two forms of a guest, mostly in heavily doped or implanted samples, r²SCAN's mean miss was 2.55 eV (89%), with every sign right. Most of that miss is from two shifts in SiO₂ between forms of opposite charge, which it made about 2.5 times too large.", "known_error": "In our tests in r²SCAN, a cell about twice as large moved 35 shifts at 16 charged defects by a mean 0.02 eV (1.5% of their mean size) and at most 0.08, and 12 shifts at 6 neutral ones by a mean 0.04 eV (6%) and at most 0.15, at a deep defect in silicon. A cutoff of 600 eV with harder PAW files for the light elements moved 20 shifts by a mean 0.01 eV (0.7%). Like atoms' core levels in the perfect cells differ by up to 0.04 eV, and mostly by under 0.01, so a shift of under 0.1 eV means little. Searching 61 defects again, with three times the random moves, found a lower state at 7 of their 183 stable charges (4%).", "notes": ["H has no core level.", "With one k-point, atoms that should be alike beside a deep defect in silicon can differ in their places and shifts, and the most shifted of them is the one given. This host has shown the same error.", "In our tests on a few gas molecules, the frozen core of this PAW file for S made S 2p shifts about 6% larger than all-electron ΔSCF's in PySCF."], "lines": [{"line": "S 2p", "atom": "S1", "which": "the defect's own S", "neighbours_in_r²SCAN": "1 H at 1.28 Å and 4 C at 1.71 to 1.86 Å", "against": "the line of S_C(+2) in the same crystal", "shift_eV": {"r²SCAN": -7.16, "HSE06": -7.48, "PBEsol": -6.93}, "agreement_between_methods": "The three methods agree on the sign. They span 0.55 eV, or 8% of their mean size.", "parts_in_r²SCAN_eV": {"initial_state": -6.68, "screening": -0.48}, "alignment_and_images_included_in_r²SCAN_eV": -1.86, "reference_sites_in_r²SCAN": [{"neighbours": "4 C at 1.70 Å"}]}, {"line": "C 1s", "atom": "C6", "which": "the C whose bonds the defect changes most, or one of several such, which is on or near a site of its own, 1.7 Å from the nearest part of the defect", "neighbours_in_r²SCAN": "3 C at 1.45 to 1.54 Å and 1 S at 1.71 Å", "against": "the line of C in the perfect crystal", "shift_eV": {"r²SCAN": -2.32, "HSE06": -2.53, "PBEsol": -2.22}, "agreement_between_methods": "The three methods agree on the sign. They span 0.31 eV, or 13% of their mean size.", "parts_in_r²SCAN_eV": {"initial_state": -1.72, "screening": -0.6}, "alignment_and_images_included_in_r²SCAN_eV": -0.48, "reference_sites_in_r²SCAN": [{"neighbours": "4 C at 1.54 Å"}]}], "structure_in_r²SCAN": {"shape": "One S lies on a 4-fold site of C, with 1 H at 1.28 Å and 4 C at 1.71 to 1.86 Å. One H lies between the sites, with 1 S at 1.28 Å and 9 C at 1.64 to 1.93 Å. Those two atoms are 1.28 Å apart.", "largest_force_eV_per_Å": 0.03, "triplet_above_the_closed_shell_at_this_structure_and_k_point_eV": 0.49, "nearest_and_most_shifted_atoms": {"columns": "atom, x, y and z (Å from the defect's middle), and initial-state shift (eV; C 1s and S 2p) from its own site in the perfect crystal, or for one of the defect's own atoms from its reference", "rows": ["S1 -0.335 0.386 -0.386 -6.68", "H2 0.335 -0.386 0.386 –", "C3 1.232 0.451 1.472 -0.70", "C4 1.230 -1.475 -0.456 -0.69", "C5 0.379 1.479 0.716 -1.71", "C6 0.376 -0.717 -1.486 -1.72", "C7 -0.601 -1.420 1.413 -0.63", "C8 2.109 -0.494 0.492 -0.65", "C9 -1.522 1.322 -1.331 -1.24", "C10 -1.578 -0.594 0.583 -1.62", "C11 0.311 -0.486 2.306 -0.56", "C12 0.311 -2.312 0.481 -0.56", "C13 1.223 2.208 -0.333 -0.83", "C14 1.222 0.329 -2.212 -0.78", "C15 -0.572 2.160 -2.166 -0.66", "C16 -0.572 2.248 1.491 -0.93", "C17 -0.574 -1.495 -2.252 -0.92", "C18 2.128 3.092 0.530 -0.83"]}, "references": {"S_C(+2)": "One S lies on a 4-fold site of C, with 4 C at 1.70 Å."}, "primitive_cell_Å": ["0.0000 1.7799 -1.7799", "-1.7799 -1.7799 0.0000", "0.0000 1.7799 1.7799"], "supercell_matrix": [[-3, 0, 3], [-3, 0, -3], [-3, -6, -3]], "nearest_image_Å": 10.7}, "run_times": ["r²SCAN relaxation in VASP, with core levels and a triplet's single point, 2 runs (216 to 217 atoms): 302 to 440 s each on 16 vCPUs (AMD EPYC, Intel Xeon).", "r²SCAN relaxation of the perfect cell in VASP, with core levels and Bader charges (216 atoms): 156 s on 16 vCPUs (AMD EPYC).", "r²SCAN single point in VASP, and its Bader charges in critic2 (216 atoms): 141 s on 16 vCPUs (AMD EPYC).", "r²SCAN single points without a core hole and with each, in VASP, from a semilocal warm-up, 3 runs (216 to 217 atoms): 184 to 311 s each on 16 vCPUs (AMD EPYC, Intel Xeon).", "HSE06 single point without a core hole, in VASP, from a semilocal warm-up, 3 runs (216 to 217 atoms): 289 to 385 s each on 16 vCPUs (AMD EPYC, Intel Xeon).", "HSE06 single point with a core hole, in VASP, from a semilocal warm-up, 4 runs (216 to 217 atoms): 237 to 458 s each on 16 vCPUs (AMD EPYC, Intel Xeon).", "PBEsol single points without a core hole and with each, in VASP, from a semilocal warm-up, 3 runs (216 to 217 atoms): 126 to 156 s each on 16 vCPUs (AMD EPYC).", "PBEsol single point without a core hole, in VASP, from a semilocal warm-up (216 atoms): 80 s on 16 vCPUs (AMD EPYC)."]}